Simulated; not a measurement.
{"formula": "TaAl12", "space_group": "Im-3", "property": "orbital make-up of the electronic states", "method": {"name": "r²SCAN, with Löwdin's projections of the states", "program": "our DFT code", "known_error": "In our tests on 61 crystals, our DFT code and VASP agreed within 0.05 eV on a centre and 1 point on a share nine times in ten, but another choice of orbitals often changes a share by 10 to 60% of itself, and typically moves a centre by 0.1 eV, or by 0.3 for an early metal's d and 0.7 for a metal's p."}, "notes": ["Our DFT code projects the states on free atoms' orbitals, made orthogonal by Löwdin's method, and our own script averages over energy, so counts and shares are approximate.", "A shell's centre is the mean energy of the middle 80% of its filled states, over all its element's atoms, and its marks are the means around their 10% and 90% points. Its count includes its share of the bonds, so a formally empty shell has one too.", "Energies are from the Fermi level, and states are counted down to −17 eV. A shell may have gaps between its marks, so its centre is a mean and needn't be a level. Weight in a distant band can pull a mark far out, and the centre too.", "Densities of states are of both spins, and are converged to about 5%, except beside narrow peaks and in dips. Those at the Fermi level are averaged over about 0.1 eV, so beside a steep edge they take in its tail.", "The rest of the states lies in shells that aren't named, such as most elements' outer s, or in no orbital, as between the atoms. Most metals' empty p shells aren't projected on, so their neighbours' counts and shares take in part of that weight.", "These states are calculated without spin–orbit coupling, which would split Ta 5d."], "structure": {"cell": {"a": 7.621}, "sites": [["Ta", "2a", 0, 0, 0], ["Al", "24g", 0, 0.1889, 0.3074]], "relaxed_in": "r²SCAN", "starting_structure": "a calculated one, made by putting other elements into a structure from the Materials Project or the Crystallography Open Database and relaxing it with the learned potential PET-OMat"}, "values": {"filled_shells": {"Ta 5d": {"electrons_per_atom": 4.7, "centre_eV": -2.14, "lower_mark_eV": -5.2, "upper_mark_eV": -0.2}, "Al 3p": {"electrons_per_atom": 2.0, "centre_eV": -3.76, "lower_mark_eV": -8.1, "upper_mark_eV": -0.6}}, "states_at_the_fermi_level_per_eV_per_atom": 0.56, "mean_states_per_eV_per_atom_in_ranges_from_the_fermi_level": {"−1.5 to 0 eV": 0.49, "−0.3 to 0 eV": 0.64, "0 to 0.3 eV": 0.39, "0 to 1.5 eV": 0.28}, "shares_at_the_fermi_level_percent": {"Al 3p": 57, "Ta 5d": 27, "the rest": 16}, "states_at_the_fermi_level_per_eV_per_atom_of_its_element": {"Ta 5d": 1.96, "Al 3p": 0.35}}, "ground_state": {"method": "r²SCAN", "program": "our DFT code", "energy_above_hull_meV_per_atom": 72, "magnetic_order": "none"}, "notes_on_the_results": {"notes": ["Within 1.5 eV of the Fermi level the density of states, per eV and atom and averaged over about 0.1 eV, is highest (0.67) at −0.20 eV. Within 1.5 eV of the Fermi level it is lowest (0.17) at +0.55 eV."]}, "run_times": {"this_property": ["Our DFT code, r²SCAN single point with density of states (13 atoms, 7×7×7 k-mesh, 12×12×12 k-mesh for the density of states): 8 s on 16 vCPUs (AMD EPYC)."]}}